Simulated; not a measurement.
{"formula": "La2Cu7Al12", "space_group": "P-3", "property": "optical response and colour of a metal", "method": {"name": "r²SCAN", "program": "dft", "known_error": "In our tests on 21 metals, its reflectance near 633 nm missed the measured one by 4 percentage points in the median, but by 19 to 28 in copper, TiN and AuAl₂, and in an earlier test by 38 in VN."}, "notes": ["The spectrum is that of independent particles, without local fields or spin–orbit coupling. The free electrons' damping isn't calculated, but taken as 0.1 eV. The transitions between bands are smeared by 0.1 eV, and their lifetimes, which would smooth peaks and dips, are left out.", "A reflectance is a flat surface's at normal incidence, and the colour is that of its mirror reflection in daylight. They and ε are means over polarisations. The film is free-standing and has that mean ε, and the sunlight is AM1.5G. The sphere is far smaller than the wavelength, and a value for a range is a mean over photon energy.", "r²SCAN puts the filled d bands of Cu too high, so any transitions from them begin too low, in a true metal by some tenths of an eV. r²SCAN misplaces the f levels of La, so the transitions from or to them are unreliable.", "The lowest plasmon is taken as the first energy at which ε₁ rises through zero with an ε₂ under 2, or under 5 if that zero is sharp. The strongest peak of energy loss can lie far higher. Over 8 eV ε₁ often grazes zero, so the plasmon can be many eV wide, and another zero could have counted. Its energy hasn't been tested against measurement."], "values": {"unscreened_plasma_energy_of_free_electrons_eV": 4.05, "least_unscreened_plasma_energy_over_polarisations_eV": 3.35, "polarisation_of_plasmon_and_onset": "along c", "lowest_plasmon_eV": 14.51, "interband_onset_eV": null, "reflectance_percent": {"450 nm": 65, "550 nm": 66, "633 nm": 65, "650 nm": 65}, "permittivity_at_633_nm": {"ε1": -7.5, "ε2": 31}, "interband_ε2": {"0.5 eV": 98, "0.75 eV": 55, "1 eV": 44, "1.25 eV": 42, "1.5 eV": 39, "2 eV": 30, "3 eV": 14, "5 eV": 6.1}, "plasmonic_quality_−ε1/ε2_at_633_nm": 0.24, "colour_CIELAB": {"L*": 85, "a*": -1, "b*": 1, "C*": 1}, "sunlight_absorbed_by_an_opaque_piece_percent": 33, "daylight_through_a_10_nm_film_percent": 15, "width_of_hyperbolic_range_eV": 0.0, "absorption_of_a_small_sphere_in_water_um2_per_um3": {"400 to 700 nm": 12, "700 to 1350 nm": 3.6}, "mean_interband_ε2_from_800_to_2500_nm": 51}, "structure": {"cell": {"a": 10.02, "c": 4.011}, "sites": [["La", "2d", "1/3", "2/3", 0.2408], ["Cu", "1a", 0, 0, 0], ["Cu", "6g", 0.111, 0.4045, 0.7433], ["Al", "6g", 0.0515, 0.6199, 0.7486], ["Al", "6g", 0.1192, 0.8537, 0.2423]], "relaxed_in": "r²SCAN", "starting_structure": "a calculated one from the Alexandria database"}, "ground_state": {"method": "r²SCAN", "program": "dft", "energy_above_hull_meV_per_atom": 62, "magnetic_order": "none"}, "notes_on_the_results": {"notes": ["The free electrons' plasma energy is 4.05 eV (3.3 across c and 5.2 along c). The plasmon is given for light polarised along c, where the crystal conducts best. With the transitions between bands, the lowest plasmon lies at 14.51 eV, where that polarisation's ε₁ rises through zero and ε₂, with the free electrons' part, is 0.45.", "For light polarised along c, the ε₂ of the transitions between bands is already over 1 at 0.3 eV, the lowest energy that is looked at, so no onset is given. A clear window, in which it stays under 1 just above the plasmon, is looked for only where the plasmon lies under 5 eV.", "At 633 nm, depending on the polarisation, it reflects 67% across c and 60% along c, a contrast of 8 points by the unrounded values.", "The absorption of a small sphere of it in water has no strong, clear peak between 0.5 and 5 eV, but rises to 81 μm² per μm³ by 5 eV. The sphere's plasmon needs ε₁ near −3.5 and a small ε₂.", "From 1.05 eV to 1.38 eV, ε₁ is negative for one polarisation and positive for another. But to count as hyperbolic it has to be larger in size than ε₂ in both, and no such range is 0.05 eV wide. Within that stretch it comes nearest at 1.20 eV, where ε is 3.1 + 45i across c and −16 + 40i along c."]}, "run_times": {"this_property": ["r²SCAN single point with independent-particle optics (21 atoms, 192 k-points, 226 bands, k·p interpolation between the k-points): 76 s on 16 vCPUs (AMD EPYC)."]}}